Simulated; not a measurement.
{"series": "A free film of monoclinic (P2₁/c) Hf0.5Zr0.5O2 with (001) faces, 6 layers of cations thick, bare", "what_changes": "the strain", "about": "These values are gathered from the members' own records, and the series may have further members that aren't given here. A pair of members is compared in the methods that have both. The methods disagree on it if two put it in opposite orders, each by more than any stated margin, and it's otherwise too close to tell if one is within that margin. Signs are counted likewise. A percentage is null where the mean size is within the margin. Agreement between methods doesn't show that they're right.", "quantities": [{"quantity": "the mean surface energy of its two faces, in J/m²", "methods_and_checks": ["Single points, in VASP unless another code is named, on r²SCAN+rVV10 structures that the learned potential PET-MAD searched, at 0 K with static nuclei. One-shot HSE06 is HSE06's energy and levels on r²SCAN+rVV10's orbitals, without self-consistency. r²SCAN+rVV10's bare surface energies, as means over Wulff shapes, against 17 measured on oxides, nearly all by calorimetry on powders: 28% off on average (our mark is 25%), and 7 are too large in size; the changes between them are 79% off (mark 50%), and 37 of 49 go the right way. This missed our marks. The measurements disagree too: monoclinic ZrO2 has 3.45 J/m² by its heat of solution (Radha et al., 2009), and 1.93 by that of adsorbing water (Drazin and Castro, 2015). r²SCAN+rVV10's shifts of the outer atoms, against 18 from diffraction on TiO2, Al2O3, MgO and ZnO: 64% off on average (our mark is 40%), and 12 are too large in size; 16 of 18 have the right sign. This missed our marks. A search with twice the effort, from another seed, found a lower form, by over 0.02 J/m², in 0 of 40 bare films that keep their phase. The largest gain was 0.00 J/m², or 0% of their mean surface energy. The records give the forms so found, but a film with no such start may have missed as much."], "members": [{"member": "at -3% biaxial strain", "r²SCAN+rVV10": 1.761, "r²SCAN": 1.509, "PBEsol": 1.473, "LDA": 1.779, "one-shot HSE06": 1.394, "HSE06": 1.392}, {"member": "at -1.5% biaxial strain", "r²SCAN+rVV10": 1.855, "r²SCAN": 1.598, "PBEsol": 1.562, "LDA": 1.867, "one-shot HSE06": 1.479, "HSE06": 1.477}, {"member": "at its crystal's own lattice", "r²SCAN+rVV10": 1.924, "r²SCAN": 1.67, "PBEsol": 1.619, "LDA": 1.906, "one-shot HSE06": 1.543, "HSE06": 1.541, "PBEsol in Quantum ESPRESSO": 1.619}, {"member": "at +1.5% biaxial strain", "r²SCAN+rVV10": 1.959, "r²SCAN": 1.708, "PBEsol": 1.648, "LDA": 1.92, "one-shot HSE06": 1.575, "HSE06": 1.572}, {"member": "at +3% biaxial strain", "r²SCAN+rVV10": 1.944, "r²SCAN": 1.679, "PBEsol": 1.609, "LDA": 1.875, "one-shot HSE06": 1.498, "HSE06": 1.495}, {"member": "with its lattice free", "note": "It has left its phase, as it was cut."}], "agreement": {"margin": 0.02, "all methods": {"on_each_member's_sign": {"agree": 5, "disagree": 0}, "on_each_pair's_order": {"agree": 6, "disagree": 0, "too_close_to_tell": 4}}, "r²SCAN against r²SCAN+rVV10": {"on_each_member's_sign": {"agree": 5, "disagree": 0}, "on_each_pair's_order": {"agree": 8, "disagree": 0, "too_close_to_tell": 2}, "mean_difference": -0.256, "mean_absolute_difference_as_percent_of_the_mean_size": 13.5, "mean_absolute_difference_in_changes_between_members_as_percent_of_their_mean_size": 6.8}, "PBEsol against r²SCAN+rVV10": {"on_each_member's_sign": {"agree": 5, "disagree": 0}, "on_each_pair's_order": {"agree": 8, "disagree": 0, "too_close_to_tell": 2}, "mean_difference": -0.306, "mean_absolute_difference_as_percent_of_the_mean_size": 16.2, "mean_absolute_difference_in_changes_between_members_as_percent_of_their_mean_size": 23.1}, "LDA against r²SCAN+rVV10": {"on_each_member's_sign": {"agree": 5, "disagree": 0}, "on_each_pair's_order": {"agree": 6, "disagree": 0, "too_close_to_tell": 4}, "mean_difference": -0.0192, "mean_absolute_difference_as_percent_of_the_mean_size": 1.7, "mean_absolute_difference_in_changes_between_members_as_percent_of_their_mean_size": 46.4}, "one-shot HSE06 against r²SCAN+rVV10": {"on_each_member's_sign": {"agree": 5, "disagree": 0}, "on_each_pair's_order": {"agree": 7, "disagree": 0, "too_close_to_tell": 3}, "mean_difference": -0.391, "mean_absolute_difference_as_percent_of_the_mean_size": 20.7, "mean_absolute_difference_in_changes_between_members_as_percent_of_their_mean_size": 34.2}, "HSE06 against r²SCAN+rVV10": {"on_each_member's_sign": {"agree": 5, "disagree": 0}, "on_each_pair's_order": {"agree": 7, "disagree": 0, "too_close_to_tell": 3}, "mean_difference": -0.393, "mean_absolute_difference_as_percent_of_the_mean_size": 20.8, "mean_absolute_difference_in_changes_between_members_as_percent_of_their_mean_size": 34.8}}}, {"quantity": "the film's energy over the compound's usual crystal, in meV per cation", "methods_and_checks": ["Single points, in VASP unless another code is named, on r²SCAN+rVV10 structures that the learned potential PET-MAD searched, at 0 K with static nuclei. One-shot HSE06 is HSE06's energy and levels on r²SCAN+rVV10's orbitals, without self-consistency. r²SCAN+rVV10's bare surface energies, as means over Wulff shapes, against 17 measured on oxides, nearly all by calorimetry on powders: 28% off on average (our mark is 25%), and 7 are too large in size; the changes between them are 79% off (mark 50%), and 37 of 49 go the right way. This missed our marks. The measurements disagree too: monoclinic ZrO2 has 3.45 J/m² by its heat of solution (Radha et al., 2009), and 1.93 by that of adsorbing water (Drazin and Castro, 2015). r²SCAN+rVV10's shifts of the outer atoms, against 18 from diffraction on TiO2, Al2O3, MgO and ZnO: 64% off on average (our mark is 40%), and 12 are too large in size; 16 of 18 have the right sign. This missed our marks. A search with twice the effort, from another seed, found a lower form, by over 0.02 J/m², in 0 of 40 bare films that keep their phase. The largest gain was 0.00 J/m², or 0% of their mean surface energy. The records give the forms so found, but a film with no such start may have missed as much."], "members": [{"member": "at -3% biaxial strain", "r²SCAN+rVV10": 545.7, "r²SCAN": 487.4, "PBEsol": 461.9, "LDA": 509.4, "one-shot HSE06": 442.3, "HSE06": 441.7}, {"member": "at -1.5% biaxial strain", "r²SCAN+rVV10": 520.3, "r²SCAN": 455.4, "PBEsol": 437.2, "LDA": 501.5, "one-shot HSE06": 415.3, "HSE06": 414.8}, {"member": "at its crystal's own lattice", "r²SCAN+rVV10": 532.9, "r²SCAN": 462.4, "PBEsol": 448.2, "LDA": 527.7, "one-shot HSE06": 427.2, "HSE06": 426.5}, {"member": "at +1.5% biaxial strain", "r²SCAN+rVV10": 579.7, "r²SCAN": 503.1, "PBEsol": 492.1, "LDA": 588.6, "one-shot HSE06": 472.7, "HSE06": 471.8}, {"member": "at +3% biaxial strain", "r²SCAN+rVV10": 651.9, "r²SCAN": 563.8, "PBEsol": 553.8, "LDA": 669.9, "one-shot HSE06": 525.4, "HSE06": 524.0}, {"member": "with its lattice free", "note": "It has left its phase, as it was cut.", "r²SCAN+rVV10": 397.3, "r²SCAN": 333.0, "PBEsol": 311.4, "LDA": 379.1, "one-shot HSE06": 291.0, "HSE06": 290.6}], "agreement": {"margin": 3.0, "all methods": {"on_each_member's_sign": {"agree": 6, "disagree": 0}, "on_each_pair's_order": {"agree": 14, "disagree": 1}}, "r²SCAN against r²SCAN+rVV10": {"on_each_member's_sign": {"agree": 6, "disagree": 0}, "on_each_pair's_order": {"agree": 15, "disagree": 0}, "mean_difference": -70.5, "mean_absolute_difference_as_percent_of_the_mean_size": 13.1, "mean_absolute_difference_in_changes_between_members_as_percent_of_their_mean_size": 13.1}, "PBEsol against r²SCAN+rVV10": {"on_each_member's_sign": {"agree": 6, "disagree": 0}, "on_each_pair's_order": {"agree": 15, "disagree": 0}, "mean_difference": -87.2, "mean_absolute_difference_as_percent_of_the_mean_size": 16.2, "mean_absolute_difference_in_changes_between_members_as_percent_of_their_mean_size": 6.0}, "LDA against r²SCAN+rVV10": {"on_each_member's_sign": {"agree": 6, "disagree": 0}, "on_each_pair's_order": {"agree": 14, "disagree": 1}, "mean_difference": -8.6, "mean_absolute_difference_as_percent_of_the_mean_size": 3.3, "mean_absolute_difference_in_changes_between_members_as_percent_of_their_mean_size": 25.1}, "one-shot HSE06 against r²SCAN+rVV10": {"on_each_member's_sign": {"agree": 6, "disagree": 0}, "on_each_pair's_order": {"agree": 15, "disagree": 0}, "mean_difference": -109.0, "mean_absolute_difference_as_percent_of_the_mean_size": 20.3, "mean_absolute_difference_in_changes_between_members_as_percent_of_their_mean_size": 8.3}, "HSE06 against r²SCAN+rVV10": {"on_each_member's_sign": {"agree": 6, "disagree": 0}, "on_each_pair's_order": {"agree": 15, "disagree": 0}, "mean_difference": -110.0, "mean_absolute_difference_as_percent_of_the_mean_size": 20.4, "mean_absolute_difference_in_changes_between_members_as_percent_of_their_mean_size": 8.7}}}, {"quantity": "the film's gap, in eV", "methods_and_checks": ["Single points, in VASP unless another code is named, on r²SCAN+rVV10 structures that the learned potential PET-MAD searched, at 0 K with static nuclei. One-shot HSE06 is HSE06's energy and levels on r²SCAN+rVV10's orbitals, without self-consistency. The crystals' ionisation energies in HSE06, one-shot or self-consistent, against 9 from photoemission on oxides and GaN: 7% off on average (our mark is 10%), and 3 are too large in size; the changes between them are 71% off (mark 50%), and 24 of 27 go the right way. This missed our marks. A search with twice the effort, from another seed, found a lower form, by over 0.02 J/m², in 0 of 40 bare films that keep their phase. The largest gain was 0.00 J/m², or 0% of their mean surface energy. The records give the forms so found, but a film with no such start may have missed as much. One-shot gaps are wider than self-consistent ones by 10% in TiO2, 32% in CeO2, and within 5% of them in our other compounds that had both."], "members": [{"member": "at -3% biaxial strain", "r²SCAN+rVV10": 4.0, "one-shot HSE06": 5.23, "HSE06": 5.12}, {"member": "at -1.5% biaxial strain", "r²SCAN+rVV10": 3.91, "one-shot HSE06": 5.13, "HSE06": 5.02}, {"member": "at its crystal's own lattice", "r²SCAN+rVV10": 3.87, "one-shot HSE06": 5.08, "HSE06": 4.96}, {"member": "at +1.5% biaxial strain", "r²SCAN+rVV10": 3.89, "one-shot HSE06": 5.1, "HSE06": 4.98}, {"member": "at +3% biaxial strain", "r²SCAN+rVV10": 4.06, "one-shot HSE06": 5.29, "HSE06": 5.17}, {"member": "with its lattice free", "note": "It has left its phase, as it was cut.", "r²SCAN+rVV10": 4.82, "one-shot HSE06": 6.09, "HSE06": 5.97}], "agreement": {"margin": 0.05, "all methods": {"on_each_member's_sign": {"agree": 6, "disagree": 0}, "on_each_pair's_order": {"agree": 11, "disagree": 0, "too_close_to_tell": 4}}, "one-shot HSE06 against r²SCAN+rVV10": {"on_each_member's_sign": {"agree": 6, "disagree": 0}, "on_each_pair's_order": {"agree": 12, "disagree": 0, "too_close_to_tell": 3}, "mean_difference": 1.23, "mean_absolute_difference_as_percent_of_the_mean_size": 30.0, "mean_absolute_difference_in_changes_between_members_as_percent_of_their_mean_size": 6.9}, "HSE06 against r²SCAN+rVV10": {"on_each_member's_sign": {"agree": 6, "disagree": 0}, "on_each_pair's_order": {"agree": 11, "disagree": 0, "too_close_to_tell": 4}, "mean_difference": 1.11, "mean_absolute_difference_as_percent_of_the_mean_size": 27.2, "mean_absolute_difference_in_changes_between_members_as_percent_of_their_mean_size": 7.3}}}, {"quantity": "the crystal's ionisation energy through the film's faces, as their mean, in eV", "methods_and_checks": ["Single points, in VASP unless another code is named, on r²SCAN+rVV10 structures that the learned potential PET-MAD searched, at 0 K with static nuclei. One-shot HSE06 is HSE06's energy and levels on r²SCAN+rVV10's orbitals, without self-consistency. The crystals' ionisation energies in HSE06, one-shot or self-consistent, against 9 from photoemission on oxides and GaN: 7% off on average (our mark is 10%), and 3 are too large in size; the changes between them are 71% off (mark 50%), and 24 of 27 go the right way. This missed our marks. A search with twice the effort, from another seed, found a lower form, by over 0.02 J/m², in 0 of 40 bare films that keep their phase. The largest gain was 0.00 J/m², or 0% of their mean surface energy. The records give the forms so found, but a film with no such start may have missed as much. One-shot gaps are wider than self-consistent ones by 10% in TiO2, 32% in CeO2, and within 5% of them in our other compounds that had both."], "members": [{"member": "at -3% biaxial strain", "r²SCAN+rVV10": 8.0, "one-shot HSE06": 8.73, "HSE06": 8.73}, {"member": "at -1.5% biaxial strain", "r²SCAN+rVV10": 7.83, "one-shot HSE06": 8.56, "HSE06": 8.54}, {"member": "at its crystal's own lattice", "r²SCAN+rVV10": 7.68, "one-shot HSE06": 8.41, "HSE06": 8.38}, {"member": "at +1.5% biaxial strain", "r²SCAN+rVV10": 7.58, "one-shot HSE06": 8.31, "HSE06": 8.28}, {"member": "at +3% biaxial strain", "r²SCAN+rVV10": 7.47, "one-shot HSE06": 8.2, "HSE06": 8.17}, {"member": "with its lattice free", "note": "It has left its phase, as it was cut."}], "agreement": {"margin": 0.05, "all methods": {"on_each_member's_sign": {"agree": 5, "disagree": 0}, "on_each_pair's_order": {"agree": 10, "disagree": 0}}, "one-shot HSE06 against r²SCAN+rVV10": {"on_each_member's_sign": {"agree": 5, "disagree": 0}, "on_each_pair's_order": {"agree": 10, "disagree": 0}, "mean_difference": 0.73, "mean_absolute_difference_as_percent_of_the_mean_size": 9.5, "mean_absolute_difference_in_changes_between_members_as_percent_of_their_mean_size": 0.0}, "HSE06 against r²SCAN+rVV10": {"on_each_member's_sign": {"agree": 5, "disagree": 0}, "on_each_pair's_order": {"agree": 10, "disagree": 0}, "mean_difference": 0.708, "mean_absolute_difference_as_percent_of_the_mean_size": 9.2, "mean_absolute_difference_in_changes_between_members_as_percent_of_their_mean_size": 5.3}}}, {"quantity": "the mean surface stress, in N/m", "methods_and_checks": ["Single points, in VASP unless another code is named, on r²SCAN+rVV10 structures that the learned potential PET-MAD searched, at 0 K with static nuclei. One-shot HSE06 is HSE06's energy and levels on r²SCAN+rVV10's orbitals, without self-consistency. It hasn't been checked against measurements. A search with twice the effort, from another seed, found a lower form, by over 0.02 J/m², in 0 of 40 bare films that keep their phase. The largest gain was 0.00 J/m², or 0% of their mean surface energy. The records give the forms so found, but a film with no such start may have missed as much."], "members": [{"member": "at -3% biaxial strain", "r²SCAN+rVV10": 4.86}, {"member": "at -1.5% biaxial strain", "r²SCAN+rVV10": 4.69}, {"member": "at its crystal's own lattice", "r²SCAN+rVV10": 3.59}, {"member": "at +1.5% biaxial strain", "r²SCAN+rVV10": 2.48}, {"member": "at +3% biaxial strain", "r²SCAN+rVV10": -0.69}]}]}